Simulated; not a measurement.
{"formula": "CuCoTe4", "space_group": "C2/m", "property": "optical response and colour of a metal", "method": {"name": "r²SCAN", "program": "dft", "known_error": "In our tests on 21 metals, its reflectance near 633 nm missed the measured one by 4 percentage points in the median, but by 19 to 28 in copper, TiN and AuAl₂, and in an earlier test by 38 in VN."}, "notes": ["The spectrum is that of independent particles, without local fields or spin–orbit coupling. The free electrons' damping isn't calculated, but taken as 0.1 eV. The transitions between bands are smeared by 0.1 eV, and their lifetimes, which would smooth peaks and dips, are left out.", "A reflectance is a flat surface's at normal incidence, and the colour is that of its mirror reflection in daylight. They and ε are means over polarisations. The film is free-standing and has that mean ε, and the sunlight is AM1.5G. The sphere is far smaller than the wavelength, and a value for a range is a mean over photon energy.", "The lowest plasmon is taken as the first energy at which ε₁ rises through zero with an ε₂ under 2, or under 5 if that zero is sharp. The strongest peak of energy loss can lie far higher. Over 8 eV ε₁ often grazes zero, so the plasmon can be many eV wide, and another zero could have counted. Its energy hasn't been tested against measurement."], "values": {"unscreened_plasma_energy_of_free_electrons_eV": 3.76, "least_unscreened_plasma_energy_over_polarisations_eV": 2.46, "polarisation_of_plasmon_and_onset": "in the direction in which the crystal conducts best", "lowest_plasmon_eV": 17.8, "interband_onset_eV": null, "reflectance_percent": {"450 nm": 57, "550 nm": 61, "633 nm": 61, "650 nm": 61}, "permittivity_at_633_nm": {"ε1": -7.0, "ε2": 23}, "interband_ε2": {"0.5 eV": 34, "0.75 eV": 40, "1 eV": 45, "1.25 eV": 48, "1.5 eV": 32, "2 eV": 22, "3 eV": 11, "5 eV": 5.7}, "plasmonic_quality_−ε1/ε2_at_633_nm": 0.3, "colour_CIELAB": {"L*": 82, "a*": -1, "b*": 3, "C*": 4}, "sunlight_absorbed_by_an_opaque_piece_percent": 39, "daylight_through_a_10_nm_film_percent": 22, "width_of_hyperbolic_range_eV": 0.0, "absorption_of_a_small_sphere_in_water_um2_per_um3": {"400 to 700 nm": 16, "700 to 1350 nm": 3.8}, "mean_interband_ε2_from_800_to_2500_nm": 41}, "structure": {"cell": {"a": 12.485, "b": 3.881, "c": 6.945, "beta": 122.49}, "sites": [["Cu", "2a", 0, 0, 0], ["Co", "2d", 0, 0.5, 0.5], ["Te", "4i", 0.1142, 0, 0.4357], ["Te", "4i", 0.3615, 0, 0.0692]], "relaxed_in": "r²SCAN", "starting_structure": "a calculated one from the Alexandria database"}, "ground_state": {"method": "r²SCAN", "program": "dft", "energy_above_hull_meV_per_atom": 41, "magnetic_order": "none"}, "notes_on_the_results": {"notes": ["The free electrons' plasma energy is 3.76 eV (4.4 along b, 4.1 at 4° from a and 2.5 nearly perpendicular to the ab plane). The plasmon is given for light polarised in the direction in which the crystal conducts best. That polarisation's ε₁ first rises through zero at 0.61 eV, but with an ε₂ of 60 that is too damped to count as a plasmon. The lowest zero that is sharp, or has little loss, is the plasmon at 17.80 eV.", "Up to 8 eV, the mean ε₂ of the transitions between bands has a local peak of 48 at 1.2 eV. For light polarised in the direction in which the crystal conducts best, the ε₂ of the transitions between bands is already over 1 at 0.3 eV, the lowest energy that is looked at, so no onset is given. A clear window, in which it stays under 1 just above the plasmon, is looked for only where the plasmon lies under 5 eV.", "At 633 nm, by axis, ε is −16 + 25i along b, −9.4 + 26i at 17° from a and 4.1 + 18i at 15° from c. Depending on the polarisation, the reflectance runs from 49 to 70%, a contrast of 22 points by the unrounded values.", "The absorption of a small sphere of it in water has no strong, clear peak between 0.5 and 5 eV, but rises to 86 μm² per μm³ by 5 eV. The sphere's plasmon needs ε₁ near −3.5 and a small ε₂.", "From 3.53 eV to 6.91 eV, ε₁ is negative for one polarisation and positive for another, and that is the widest of several such stretches. But to count as hyperbolic it has to be larger in size than ε₂ in both, and no such range is 0.05 eV wide. Within that stretch it comes nearest at 4.36 eV, where ε is −5.4 + 6.4i perpendicular to the bc plane and 3.8 + 5.9i along c."]}, "run_times": {"this_property": ["r²SCAN single point with independent-particle optics (6 atoms, 432 k-points, 97 bands, k·p interpolation between the k-points): 72 s on 4 vCPUs (AMD EPYC)."]}}